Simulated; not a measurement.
{"material": "amorphous Ga₀.₅Y₀.₅O₀.₉₁N₀.₃₉ on 4H-SiC", "family": "amorphous insulators on GaN and silicon carbide", "design": {"channel": "4H-SiC", "host": "Ga", "guest": "Y", "share": 0.5, "nitrogen": 0.3}, "what": "one periodic stack of amorphous Ga₀.₅Y₀.₅O₀.₉₁N₀.₃₉ and 4H-SiC(0001), with two interfaces", "formula": "Ga24Y24C120H24N22O51Si120", "method": "Quenched from the melt with the learned potential PET-MAD, and partly relaxed in r²SCAN with the channel's inner planes held. The barriers use this stack's line-up, HSE06 edges for the channel, and dielectric-dependent PBE0 edges for the vibrating glass. The channel is two mirrored halves, whose backs are capped with hydrogen and face each other across a gap.", "check_against_measurements": {"summary": "Barriers for holes were compared with 18 photoemission values from three groups, mostly of simple oxides on GaN. A change of insulator within one group's values was 0.63 eV off, against 1.03 eV for predicting no change, but among the metal oxides alone it was hardly better than predicting no change. Barriers for electrons failed the same check (1.6 eV off, no better than no change), and oxynitrides, the interface's own dipole and the other properties are unchecked.", "properties": {"barrier for holes": {"bar": "missed, with an error in a change of 0.63 eV, where 0.5 was allowed and predicting no change gives 1.03", "least_change_taken_as_resolved": "0.65 eV"}}, "failed": {"barrier for electrons": "an error in a change of 1.63 eV, against a bar of 0.50 and 1.60 for predicting no change"}}, "known_limit": "Against 12 measured cases on GaN and SiC, ten of this method's conduction edges were within about 0.8 eV, as often high as low. MgO's was about 3 eV too low, and that of an oxide of Al and Ti 1.5 eV too high. So a change in the barrier for electrons between insulators was no better than predicting none.", "caveats": ["By our own rule, a cell is partly crystallised if its cations' strongest Bragg peak is over half a perfect crystal's. Glassy ones have 0.15 to 0.4 of it, and some lie between.", "The hybrid's gaps of these glasses can miss those of real films by about 2 eV either way. Silica's is 9.9 eV against a measured 8.9 (Afanas'ev and Stesmans, 2000), and MgO's barriers on GaN are 2.3 eV for holes and 0.1 for electrons, against a measured 1.2 and 2.8 (Supardan and colleagues, 2019)."], "quench_ps": 13.8, "partly_crystallised": false, "strongest_bragg_peak_of_the_cations": 0.195, "barriers_ev": {"electrons": -0.947, "holes": 1.634}, "r2scan_gap_at_one_k_point_ev": 1.67, "largest_force_left_ev_angstrom": 0.098, "structure_from_learned_potential": {"lattice_angstrom": [[9.228, 5.328, 0.0], [-9.228, 5.328, 0.0], [0.0, 0.0, 46.352]], "sites_fractional": [["Si", 0.0049, 0.5064, 0.5907], ["Si", 0.1679, 0.8349, 0.5904], ["Si", 0.002, 0.0002, 0.594], ["Si", 0.1696, 0.3359, 0.5915], ["Si", 0.3369, 0.6667, 0.5892], ["Si", 0.3345, 0.1683, 0.5948], ["Si", 0.5031, 0.5001, 0.5919], ["Si", 0.6669, 0.8333, 0.5892], ["Si", 0.4998, 0.0004, 0.592], ["Si", 0.6698, 0.3327, 0.5924], ["Si", 0.8338, 0.665, 0.5897], ["Si", 0.8348, 0.1677, 0.5902], ["C", 0.1698, 0.6703, 0.5766], ["C", 0.3348, 0.0033, 0.5786], ["C", 0.1675, 0.1661, 0.5797], ["C", 0.336, 0.4986, 0.5771], ["C", 0.5022, 0.8373, 0.5768], ["C", 0.5014, 0.3317, 0.5793], ["C", 0.6677, 0.6659, 0.5769], ["C", 0.8377, 0.0012, 0.578], ["C", 0.6664, 0.1658, 0.578], ["C", 0.8338, 0.4989, 0.5774], ["C", 0.0009, 0.8351, 0.5783], ["C", 0.0027, 0.3361, 0.5779], ["Si", 0.167, 0.6673, 0.5365], ["Si", 0.3339, 0.0011, 0.5374], ["Si", 0.1669, 0.1662, 0.5379], ["Si", 0.3337, 0.4993, 0.5368], ["Si", 0.5003, 0.8346, 0.5365], ["Si", 0.4998, 0.3325, 0.5378], ["Si", 0.6663, 0.6659, 0.5365], ["Si", 0.8349, 0.0004, 0.537], ["Si", 0.666, 0.1662, 0.5371], ["Si", 0.8328, 0.4993, 0.5368], ["Si", 0.0002, 0.8342, 0.5371], ["Si", 0.0008, 0.334, 0.537], ["C", 0.1667, 0.5, 0.5234], ["C", 0.3333, 0.8333, 0.5234], ["C", 0.1667, 1.0, 0.5234], ["C", 0.3333, 0.3333, 0.5234], ["C", 0.5, 0.6667, 0.5234], ["C", 0.5, 0.1667, 0.5234], ["C", 0.6667, 0.5, 0.5234], ["C", 0.8333, 0.8333, 0.5234], ["C", 0.6667, 1.0, 0.5234], ["C", 0.8333, 0.3333, 0.5234], ["C", 0.0, 0.6667, 0.5234], ["C", 0.0, 0.1667, 0.5234], ["Si", 0.1667, 0.5, 0.4826], ["Si", 0.3333, 0.8333, 0.4826], ["Si", 0.1667, 1.0, 0.4826], ["Si", 0.3333, 0.3333, 0.4826], ["Si", 0.5, 0.6667, 0.4826], ["Si", 0.5, 0.1667, 0.4826], ["Si", 0.6667, 0.5, 0.4826], ["Si", 0.8333, 0.8333, 0.4826], ["Si", 0.6667, 1.0, 0.4826], ["Si", 0.8333, 0.3333, 0.4826], ["Si", 0.0, 0.6667, 0.4826], ["Si", 0.0, 0.1667, 0.4826], ["C", 0.1667, 0.6667, 0.469], ["C", 0.3333, 0.0, 0.469], ["C", 0.1667, 0.1667, 0.469], ["C", 0.3333, 0.5, 0.469], ["C", 0.5, 0.8333, 0.469], ["C", 0.5, 0.3333, 0.469], ["C", 0.6667, 0.6667, 0.469], ["C", 0.8333, 0.0, 0.469], ["C", 0.6667, 0.1667, 0.469], ["C", 0.8333, 0.5, 0.469], ["C", 0.0, 0.8333, 0.469], ["C", 0.0, 0.3333, 0.469], ["Si", 0.1667, 0.6667, 0.4282], ["Si", 0.3333, 0.0, 0.4282], ["Si", 0.1667, 0.1667, 0.4282], ["Si", 0.3333, 0.5, 0.4282], ["Si", 0.5, 0.8333, 0.4282], ["Si", 0.5, 0.3333, 0.4282], ["Si", 0.6667, 0.6667, 0.4282], ["Si", 0.8333, 0.0, 0.4282], ["Si", 0.6667, 0.1667, 0.4282], ["Si", 0.8333, 0.5, 0.4282], ["Si", 0.0, 0.8333, 0.4282], ["Si", 0.0, 0.3333, 0.4282], ["C", 1.0, 0.5, 0.4148], ["C", 0.1667, 0.8333, 0.4148], ["C", 0.0, 0.0, 0.4148], ["C", 0.1667, 0.3333, 0.4148], ["C", 0.3333, 0.6667, 0.4148], ["C", 0.3333, 0.1667, 0.4148], ["C", 0.5, 0.5, 0.4148], ["C", 0.6667, 0.8333, 0.4148], ["C", 0.5, 1.0, 0.4148], ["C", 0.6667, 0.3333, 0.4148], ["C", 0.8333, 0.6667, 0.4148], ["C", 0.8333, 0.1667, 0.4148], ["Si", 1.0, 0.5, 0.3739], ["Si", 0.1667, 0.8333, 0.3739], ["Si", 0.0, 0.0, 0.3739], ["Si", 0.1667, 0.3333, 0.3739], ["Si", 0.3333, 0.6667, 0.3739], ["Si", 0.3333, 0.1667, 0.3739], ["Si", 0.5, 0.5, 0.3739], ["Si", 0.6667, 0.8333, 0.3739], ["Si", 0.5, 1.0, 0.3739], ["Si", 0.6667, 0.3333, 0.3739], ["Si", 0.8333, 0.6667, 0.3739], ["Si", 0.8333, 0.1667, 0.3739], ["C", 0.1667, 0.6667, 0.3603], ["C", 0.3333, 0.0, 0.3603], ["C", 0.1667, 0.1667, 0.3603], ["C", 0.3333, 0.5, 0.3603], ["C", 0.5, 0.8333, 0.3603], ["C", 0.5, 0.3333, 0.3603], ["C", 0.6667, 0.6667, 0.3603], ["C", 0.8333, 0.0, 0.3603], ["C", 0.6667, 0.1667, 0.3603], ["C", 0.8333, 0.5, 0.3603], ["C", 0.0, 0.8333, 0.3603], ["C", 0.0, 0.3333, 0.3603], ["H", 0.1667, 0.6667, 0.3372], ["H", 0.3333, 0.0, 0.3372], ["H", 0.1667, 0.1667, 0.3372], ["H", 0.3333, 0.5, 0.3372], ["H", 0.5, 0.8333, 0.3372], ["H", 0.5, 0.3333, 0.3372], ["H", 0.6667, 0.6667, 0.3372], ["H", 0.8333, 0.0, 0.3372], ["H", 0.6667, 0.1667, 0.3372], ["H", 0.8333, 0.5, 0.3372], ["H", 0.0, 0.8333, 0.3372], ["H", 0.0, 0.3333, 0.3372], ["Si", 0.9937, 0.5027, 0.9987], ["Si", 0.1692, 0.8372, 0.9985], ["Si", 0.9959, 0.9994, 0.9998], ["Si", 0.1629, 0.335, 0.9996], ["Si", 0.3262, 0.6634, 0.0005], ["Si", 0.3355, 0.1731, 0.9998], ["Si", 0.4927, 0.5018, 0.0007], ["Si", 0.6626, 0.8352, 0.9975], ["Si", 0.5017, 0.0075, 0.9996], ["Si", 0.6641, 0.3349, 0.0009], ["Si", 0.8289, 0.6685, 0.9985], ["Si", 0.8328, 0.1687, 0.999], ["C", 0.163, 0.6684, 0.0132], ["C", 0.3335, 0.0039, 0.013], ["C", 0.1645, 0.1686, 0.0128], ["C", 0.327, 0.4996, 0.0144], ["C", 0.4955, 0.8343, 0.012], ["C", 0.4988, 0.3369, 0.0142], ["C", 0.6639, 0.6693, 0.0128], ["C", 0.8301, 0.0009, 0.0129], ["C", 0.6677, 0.1695, 0.0137], ["C", 0.8301, 0.5032, 0.0132], ["C", 0.9988, 0.8333, 0.0129], ["C", 0.9973, 0.3362, 0.0129], ["Si", 0.1659, 0.6671, 0.054], ["Si", 0.3331, 0.0003, 0.0539], ["Si", 0.1662, 0.167, 0.0539], ["Si", 0.3319, 0.4997, 0.0546], ["Si", 0.4994, 0.8335, 0.0536], ["Si", 0.4998, 0.3338, 0.0545], ["Si", 0.6669, 0.6677, 0.0537], ["Si", 0.8326, 0.9999, 0.0537], ["Si", 0.6671, 0.167, 0.0543], ["Si", 0.8331, 0.5011, 0.054], ["Si", 0.9997, 0.8329, 0.0537], ["Si", 0.9995, 0.3339, 0.0538], ["C", 0.1667, 0.5, 0.0678], ["C", 0.3333, 0.8333, 0.0678], ["C", 0.1667, 1.0, 0.0678], ["C", 0.3333, 0.3333, 0.0678], ["C", 0.5, 0.6667, 0.0678], ["C", 0.5, 0.1667, 0.0678], ["C", 0.6667, 0.5, 0.0678], ["C", 0.8333, 0.8333, 0.0678], ["C", 0.6667, 1.0, 0.0678], ["C", 0.8333, 0.3333, 0.0678], ["C", 0.0, 0.6667, 0.0678], ["C", 0.0, 0.1667, 0.0678], ["Si", 0.1667, 0.5, 0.1086], ["Si", 0.3333, 0.8333, 0.1086], ["Si", 0.1667, 1.0, 0.1086], ["Si", 0.3333, 0.3333, 0.1086], ["Si", 0.5, 0.6667, 0.1086], ["Si", 0.5, 0.1667, 0.1086], ["Si", 0.6667, 0.5, 0.1086], ["Si", 0.8333, 0.8333, 0.1086], ["Si", 0.6667, 1.0, 0.1086], ["Si", 0.8333, 0.3333, 0.1086], ["Si", 0.0, 0.6667, 0.1086], ["Si", 0.0, 0.1667, 0.1086], ["C", 0.1667, 0.6667, 0.1222], ["C", 0.3333, 0.0, 0.1222], ["C", 0.1667, 0.1667, 0.1222], ["C", 0.3333, 0.5, 0.1222], ["C", 0.5, 0.8333, 0.1222], ["C", 0.5, 0.3333, 0.1222], ["C", 0.6667, 0.6667, 0.1222], ["C", 0.8333, 0.0, 0.1222], ["C", 0.6667, 0.1667, 0.1222], ["C", 0.8333, 0.5, 0.1222], ["C", 0.0, 0.8333, 0.1222], ["C", 0.0, 0.3333, 0.1222], ["Si", 0.1667, 0.6667, 0.163], ["Si", 0.3333, 0.0, 0.163], ["Si", 0.1667, 0.1667, 0.163], ["Si", 0.3333, 0.5, 0.163], ["Si", 0.5, 0.8333, 0.163], ["Si", 0.5, 0.3333, 0.163], ["Si", 0.6667, 0.6667, 0.163], ["Si", 0.8333, 0.0, 0.163], ["Si", 0.6667, 0.1667, 0.163], ["Si", 0.8333, 0.5, 0.163], ["Si", 0.0, 0.8333, 0.163], ["Si", 0.0, 0.3333, 0.163], ["C", 1.0, 0.5, 0.1764], ["C", 0.1667, 0.8333, 0.1764], ["C", 0.0, 0.0, 0.1764], ["C", 0.1667, 0.3333, 0.1764], ["C", 0.3333, 0.6667, 0.1764], ["C", 0.3333, 0.1667, 0.1764], ["C", 0.5, 0.5, 0.1764], ["C", 0.6667, 0.8333, 0.1764], ["C", 0.5, 1.0, 0.1764], ["C", 0.6667, 0.3333, 0.1764], ["C", 0.8333, 0.6667, 0.1764], ["C", 0.8333, 0.1667, 0.1764], ["Si", 1.0, 0.5, 0.2173], ["Si", 0.1667, 0.8333, 0.2173], ["Si", 0.0, 0.0, 0.2173], ["Si", 0.1667, 0.3333, 0.2173], ["Si", 0.3333, 0.6667, 0.2173], ["Si", 0.3333, 0.1667, 0.2173], ["Si", 0.5, 0.5, 0.2173], ["Si", 0.6667, 0.8333, 0.2173], ["Si", 0.5, 1.0, 0.2173], ["Si", 0.6667, 0.3333, 0.2173], ["Si", 0.8333, 0.6667, 0.2173], ["Si", 0.8333, 0.1667, 0.2173], ["C", 0.1667, 0.6667, 0.2309], ["C", 0.3333, 0.0, 0.2309], ["C", 0.1667, 0.1667, 0.2309], ["C", 0.3333, 0.5, 0.2309], ["C", 0.5, 0.8333, 0.2309], ["C", 0.5, 0.3333, 0.2309], ["C", 0.6667, 0.6667, 0.2309], ["C", 0.8333, 0.0, 0.2309], ["C", 0.6667, 0.1667, 0.2309], ["C", 0.8333, 0.5, 0.2309], ["C", 0.0, 0.8333, 0.2309], ["C", 0.0, 0.3333, 0.2309], ["H", 0.1667, 0.6667, 0.254], ["H", 0.3333, 0.0, 0.254], ["H", 0.1667, 0.1667, 0.254], ["H", 0.3333, 0.5, 0.254], ["H", 0.5, 0.8333, 0.254], ["H", 0.5, 0.3333, 0.254], ["H", 0.6667, 0.6667, 0.254], ["H", 0.8333, 0.0, 0.254], ["H", 0.6667, 0.1667, 0.254], ["H", 0.8333, 0.5, 0.254], ["H", 0.0, 0.8333, 0.254], ["H", 0.0, 0.3333, 0.254], ["Ga", 0.8161, 0.09, 0.8248], ["Y", 0.8646, 0.2326, 0.7154], ["N", 0.6617, 0.9411, 0.846], ["N", 0.5074, 0.506, 0.6292], ["Ga", 0.1836, 0.0158, 0.9489], ["Y", 0.3857, 0.6571, 0.7611], ["O", 0.1183, 0.9942, 0.854], ["N", 0.4036, 0.9986, 0.7014], ["O", 0.0205, 0.7297, 0.9026], ["Ga", 0.989, 0.5765, 0.7229], ["N", 0.2515, 0.7138, 0.8558], ["Y", 0.0019, 0.1626, 0.9345], ["O", 0.4836, 0.9943, 0.6286], ["N", 0.8801, 0.4467, 0.7526], ["N", 0.842, 0.8561, 0.9018], ["Y", 0.9836, 0.9019, 0.816], ["O", 0.2288, 0.7213, 0.6742], ["O", 0.3141, 0.6471, 0.9644], ["Y", 0.88, 0.3526, 0.6536], ["O", 0.8201, 0.1315, 0.9021], ["Ga", 0.9922, 0.3724, 0.776], ["O", 0.5697, 0.6812, 0.7901], ["O", 0.1607, 0.0816, 0.9129], ["O", 0.6322, 0.4324, 0.7852], ["O", 0.8415, 0.2659, 0.8107], ["N", 0.2045, 0.6613, 0.732], ["O", 0.2414, 0.2362, 0.808], ["O", 0.165, 0.4021, 0.8503], ["O", 0.0042, 0.9959, 0.6309], ["Ga", 0.0041, 0.6822, 0.9468], ["O", 0.1829, 0.3454, 0.6272], ["O", 0.5624, 0.5354, 0.8978], ["O", 0.0049, 0.5186, 0.6254], ["N", 0.0313, 0.7705, 0.7093], ["Ga", 0.169, 0.213, 0.8458], ["N", 0.991, 0.5098, 0.9614], ["N", 0.9874, 0.2178, 0.7553], ["O", 0.3377, 0.1768, 0.9645], ["O", 0.3307, 0.4324, 0.7463], ["Y", 0.617, 0.4779, 0.9399], ["O", 0.7107, 0.3085, 0.6919], ["O", 0.3495, 0.3182, 0.8627], ["Ga", 0.4328, 0.4567, 0.7114], ["O", 0.8324, 0.1676, 0.6253], ["N", 0.659, 0.8371, 0.9605], ["Ga", 0.1438, 0.4988, 0.9457], ["O", 0.1544, 0.3405, 0.9632], ["Y", 0.6801, 0.1946, 0.933], ["Y", 0.8139, 0.4615, 0.8143], ["O", 0.6708, 0.8304, 0.6242], ["Y", 0.9886, 0.7955, 0.6583], ["Ga", 0.1031, 0.6325, 0.8824], ["Ga", 0.2354, 0.8214, 0.7076], ["O", 0.9683, 0.1336, 0.85], ["O", 0.9794, 0.1999, 0.6773], ["Ga", 0.3418, 0.1165, 0.7184], ["O", 0.839, 0.174, 0.9633], ["O", 0.7768, 0.737, 0.8381], ["O", 0.6401, 0.4294, 0.8444], ["O", 0.1696, 0.8365, 0.6263], ["Y", 0.4506, 0.9234, 0.8628], ["N", 0.7764, 0.7809, 0.6745], ["O", 0.0074, 0.4597, 0.6941], ["Ga", 0.0384, 0.9266, 0.8903], ["Y", 0.7366, 0.6626, 0.7686], ["N", 0.1353, 0.4848, 0.9051], ["Y", 0.1929, 0.2109, 0.7623], ["Y", 0.5173, 0.1863, 0.6611], ["N", 0.3428, 0.6693, 0.6252], ["N", 0.9966, 0.9965, 0.9625], ["Y", 0.9583, 0.3253, 0.8725], ["O", 0.4397, 0.6036, 0.8377], ["N", 0.6265, 0.5579, 0.7253], ["Ga", 0.0113, 0.9084, 0.7327], ["Ga", 0.8187, 0.8347, 0.9446], ["O", 0.4872, 0.1105, 0.8345], ["Y", 0.4715, 0.8326, 0.9402], ["Ga", 0.3507, 0.5226, 0.6434], ["Ga", 0.623, 0.7653, 0.8276], ["O", 0.6584, 0.3308, 0.9657], ["O", 0.4127, 0.2779, 0.6931], ["Ga", 0.5562, 0.9665, 0.7185], ["O", 0.9285, 0.511, 0.8593], ["N", 0.308, 0.4681, 0.6829], ["Ga", 0.2131, 0.5612, 0.6971], ["O", 0.4965, 0.0625, 0.9005], ["O", 0.4722, 0.4951, 0.9663], ["Y", 0.5046, 0.2483, 0.8749], ["O", 0.8306, 0.6648, 0.6254], ["O", 0.5236, 0.8, 0.8958], ["N", 0.1569, 0.5417, 0.7916], ["N", 0.1776, 0.8433, 0.9605], ["Y", 0.8035, 0.9978, 0.6568], ["O", 0.3677, 0.852, 0.782], ["O", 0.4214, 0.186, 0.7542], ["Y", 0.5011, 0.0772, 0.7871], ["Ga", 0.3227, 0.8122, 0.6412], ["Y", 0.7712, 0.6041, 0.8774], ["Ga", 0.7276, 0.93, 0.8858], ["Y", 0.1856, 0.2205, 0.6656], ["O", 0.6936, 0.3727, 0.9047], ["Ga", 0.6675, 0.6668, 0.6437], ["O", 0.334, 0.1691, 0.6308], ["O", 0.5206, 0.7732, 0.721], ["Y", 0.6459, 0.3592, 0.7355], ["Y", 0.368, 0.5386, 0.8828], ["Y", 0.1374, 0.7355, 0.7751], ["O", 0.1051, 0.9499, 0.7701], ["Ga", 0.6891, 0.7527, 0.711], ["O", 0.6783, 0.3223, 0.628], ["O", 0.9316, 0.6888, 0.797], ["N", 0.8251, 0.8779, 0.7395], ["O", 0.8389, 0.9753, 0.7974], ["Ga", 0.8119, 0.0286, 0.7602], ["N", 0.8261, 0.6688, 0.9597], ["O", 0.1534, 0.0865, 0.7152], ["N", 0.6631, 0.0808, 0.7512], ["Ga", 0.2285, 0.573, 0.8291], ["O", 0.5175, 0.0232, 0.9642], ["O", 0.6899, 0.0432, 0.6888], ["Y", 0.4668, 0.424, 0.8174]]}, "structure_after_r2scan": {"lattice_angstrom": [[9.228, 5.328, 0.0], [-9.228, 5.328, 0.0], [0.0, 0.0, 46.352]], "sites_fractional": [["Si", 0.0042, 0.5054, 0.591], ["Si", 0.1686, 0.8336, 0.5904], ["Si", 0.0029, 0.998, 0.5941], ["Si", 0.1692, 0.3341, 0.5916], ["Si", 0.3369, 0.6648, 0.5894], ["Si", 0.3352, 0.1667, 0.5945], ["Si", 0.5039, 0.4986, 0.592], ["Si", 0.667, 0.8319, 0.5895], ["Si", 0.4998, 0.9986, 0.5918], ["Si", 0.671, 0.3316, 0.5923], ["Si", 0.834, 0.6638, 0.5895], ["Si", 0.8344, 0.1651, 0.5905], ["C", 0.1698, 0.6687, 0.5769], ["C", 0.3349, 0.0018, 0.5786], ["C", 0.1679, 0.1649, 0.5798], ["C", 0.3359, 0.497, 0.5772], ["C", 0.5022, 0.8354, 0.577], ["C", 0.5024, 0.3307, 0.5793], ["C", 0.668, 0.6652, 0.5769], ["C", 0.8377, 0.9994, 0.5783], ["C", 0.6668, 0.1643, 0.5781], ["C", 0.8342, 0.498, 0.5774], ["C", 0.0015, 0.8334, 0.5784], ["C", 0.0022, 0.3347, 0.5784], ["Si", 0.1669, 0.667, 0.5366], ["Si", 0.3339, 0.0009, 0.5373], ["Si", 0.1668, 0.1659, 0.5379], ["Si", 0.3338, 0.4991, 0.5368], ["Si", 0.5004, 0.8343, 0.5366], ["Si", 0.5001, 0.3324, 0.5378], ["Si", 0.6663, 0.6658, 0.5366], ["Si", 0.8349, 0.0001, 0.5371], ["Si", 0.666, 0.1659, 0.5371], ["Si", 0.8329, 0.4991, 0.5368], ["Si", 0.0003, 0.8339, 0.5371], ["Si", 0.0007, 0.3338, 0.5372], ["C", 0.1667, 0.5, 0.5234], ["C", 0.3333, 0.8333, 0.5234], ["C", 0.1667, 1.0, 0.5234], ["C", 0.3333, 0.3333, 0.5234], ["C", 0.5, 0.6667, 0.5234], ["C", 0.5, 0.1667, 0.5234], ["C", 0.6667, 0.5, 0.5234], ["C", 0.8333, 0.8333, 0.5234], ["C", 0.6667, 1.0, 0.5234], ["C", 0.8333, 0.3333, 0.5234], ["C", 0.0, 0.6667, 0.5234], ["C", 0.0, 0.1667, 0.5234], ["Si", 0.1667, 0.5, 0.4826], ["Si", 0.3333, 0.8333, 0.4826], ["Si", 0.1667, 1.0, 0.4826], ["Si", 0.3333, 0.3333, 0.4826], ["Si", 0.5, 0.6667, 0.4826], ["Si", 0.5, 0.1667, 0.4826], ["Si", 0.6667, 0.5, 0.4826], ["Si", 0.8333, 0.8333, 0.4826], ["Si", 0.6667, 1.0, 0.4826], ["Si", 0.8333, 0.3333, 0.4826], ["Si", 0.0, 0.6667, 0.4826], ["Si", 0.0, 0.1667, 0.4826], ["C", 0.1667, 0.6667, 0.469], ["C", 0.3333, 0.0, 0.469], ["C", 0.1667, 0.1667, 0.469], ["C", 0.3333, 0.5, 0.469], ["C", 0.5, 0.8333, 0.469], ["C", 0.5, 0.3333, 0.469], ["C", 0.6667, 0.6667, 0.469], ["C", 0.8333, 0.0, 0.469], ["C", 0.6667, 0.1667, 0.469], ["C", 0.8333, 0.5, 0.469], ["C", 0.0, 0.8333, 0.469], ["C", 0.0, 0.3333, 0.469], ["Si", 0.1667, 0.6667, 0.4282], ["Si", 0.3333, 0.0, 0.4282], ["Si", 0.1667, 0.1667, 0.4282], ["Si", 0.3333, 0.5, 0.4282], ["Si", 0.5, 0.8333, 0.4282], ["Si", 0.5, 0.3333, 0.4282], ["Si", 0.6667, 0.6667, 0.4282], ["Si", 0.8333, 0.0, 0.4282], ["Si", 0.6667, 0.1667, 0.4282], ["Si", 0.8333, 0.5, 0.4282], ["Si", 0.0, 0.8333, 0.4282], ["Si", 0.0, 0.3333, 0.4282], ["C", 1.0, 0.5, 0.4148], ["C", 0.1667, 0.8333, 0.4148], ["C", 0.0, 0.0, 0.4148], ["C", 0.1667, 0.3333, 0.4148], ["C", 0.3333, 0.6667, 0.4148], ["C", 0.3333, 0.1667, 0.4148], ["C", 0.5, 0.5, 0.4148], ["C", 0.6667, 0.8333, 0.4148], ["C", 0.5, 1.0, 0.4148], ["C", 0.6667, 0.3333, 0.4148], ["C", 0.8333, 0.6667, 0.4148], ["C", 0.8333, 0.1667, 0.4148], ["Si", 1.0, 0.5, 0.3739], ["Si", 0.1667, 0.8333, 0.3739], ["Si", 0.0, 0.0, 0.3739], ["Si", 0.1667, 0.3333, 0.3739], ["Si", 0.3333, 0.6667, 0.3739], ["Si", 0.3333, 0.1667, 0.3739], ["Si", 0.5, 0.5, 0.3739], ["Si", 0.6667, 0.8333, 0.3739], ["Si", 0.5, 1.0, 0.3739], ["Si", 0.6667, 0.3333, 0.3739], ["Si", 0.8333, 0.6667, 0.3739], ["Si", 0.8333, 0.1667, 0.3739], ["C", 0.1667, 0.6667, 0.3603], ["C", 0.3333, 0.0, 0.3603], ["C", 0.1667, 0.1667, 0.3603], ["C", 0.3333, 0.5, 0.3603], ["C", 0.5, 0.8333, 0.3603], ["C", 0.5, 0.3333, 0.3603], ["C", 0.6667, 0.6667, 0.3603], ["C", 0.8333, 0.0, 0.3603], ["C", 0.6667, 0.1667, 0.3603], ["C", 0.8333, 0.5, 0.3603], ["C", 0.0, 0.8333, 0.3603], ["C", 0.0, 0.3333, 0.3603], ["H", 0.1667, 0.6667, 0.3372], ["H", 0.3333, 0.0, 0.3372], ["H", 0.1667, 0.1667, 0.3372], ["H", 0.3333, 0.5, 0.3372], ["H", 0.5, 0.8333, 0.3372], ["H", 0.5, 0.3333, 0.3372], ["H", 0.6667, 0.6667, 0.3372], ["H", 0.8333, 0.0, 0.3372], ["H", 0.6667, 0.1667, 0.3372], ["H", 0.8333, 0.5, 0.3372], ["H", 0.0, 0.8333, 0.3372], ["H", 0.0, 0.3333, 0.3372], ["Si", 0.9943, 0.5005, 0.9991], ["Si", 0.1687, 0.8353, 0.9988], ["Si", 0.996, 0.998, 0.0002], ["Si", 0.1636, 0.3336, 0.0003], ["Si", 0.3265, 0.6621, 0.0008], ["Si", 0.3349, 0.1713, 0.9999], ["Si", 0.493, 0.5005, 0.0009], ["Si", 0.6634, 0.8342, 0.9977], ["Si", 0.501, 0.0055, 0.9997], ["Si", 0.6639, 0.3327, 0.0012], ["Si", 0.8286, 0.6661, 0.999], ["Si", 0.8333, 0.1675, 0.9995], ["C", 0.1633, 0.6668, 0.0133], ["C", 0.3335, 0.0027, 0.013], ["C", 0.1647, 0.1672, 0.013], ["C", 0.3278, 0.4988, 0.0145], ["C", 0.4958, 0.8331, 0.012], ["C", 0.4986, 0.3353, 0.0141], ["C", 0.6637, 0.6681, 0.0129], ["C", 0.8302, 0.9998, 0.0131], ["C", 0.6675, 0.1677, 0.0138], ["C", 0.8301, 0.501, 0.0133], ["C", 0.9986, 0.8319, 0.013], ["C", 0.9978, 0.3348, 0.0131], ["Si", 0.1659, 0.6668, 0.0541], ["Si", 0.3332, 0.0001, 0.0539], ["Si", 0.1662, 0.1668, 0.054], ["Si", 0.332, 0.4995, 0.0547], ["Si", 0.4994, 0.8332, 0.0537], ["Si", 0.4997, 0.3335, 0.0545], ["Si", 0.6668, 0.6673, 0.0538], ["Si", 0.8325, 0.9996, 0.0539], ["Si", 0.667, 0.1667, 0.0543], ["Si", 0.833, 0.5006, 0.0541], ["Si", 0.9996, 0.8326, 0.0539], ["Si", 0.9995, 0.3337, 0.054], ["C", 0.1667, 0.5, 0.0678], ["C", 0.3333, 0.8333, 0.0678], ["C", 0.1667, 1.0, 0.0678], ["C", 0.3333, 0.3333, 0.0678], ["C", 0.5, 0.6667, 0.0678], ["C", 0.5, 0.1667, 0.0678], ["C", 0.6667, 0.5, 0.0678], ["C", 0.8333, 0.8333, 0.0678], ["C", 0.6667, 1.0, 0.0678], ["C", 0.8333, 0.3333, 0.0678], ["C", 0.0, 0.6667, 0.0678], ["C", 0.0, 0.1667, 0.0678], ["Si", 0.1667, 0.5, 0.1086], ["Si", 0.3333, 0.8333, 0.1086], ["Si", 0.1667, 1.0, 0.1086], ["Si", 0.3333, 0.3333, 0.1086], ["Si", 0.5, 0.6667, 0.1086], ["Si", 0.5, 0.1667, 0.1086], ["Si", 0.6667, 0.5, 0.1086], ["Si", 0.8333, 0.8333, 0.1086], ["Si", 0.6667, 1.0, 0.1086], ["Si", 0.8333, 0.3333, 0.1086], ["Si", 0.0, 0.6667, 0.1086], ["Si", 0.0, 0.1667, 0.1086], ["C", 0.1667, 0.6667, 0.1222], ["C", 0.3333, 0.0, 0.1222], ["C", 0.1667, 0.1667, 0.1222], ["C", 0.3333, 0.5, 0.1222], ["C", 0.5, 0.8333, 0.1222], ["C", 0.5, 0.3333, 0.1222], ["C", 0.6667, 0.6667, 0.1222], ["C", 0.8333, 0.0, 0.1222], ["C", 0.6667, 0.1667, 0.1222], ["C", 0.8333, 0.5, 0.1222], ["C", 0.0, 0.8333, 0.1222], ["C", 0.0, 0.3333, 0.1222], ["Si", 0.1667, 0.6667, 0.163], ["Si", 0.3333, 0.0, 0.163], ["Si", 0.1667, 0.1667, 0.163], ["Si", 0.3333, 0.5, 0.163], ["Si", 0.5, 0.8333, 0.163], ["Si", 0.5, 0.3333, 0.163], ["Si", 0.6667, 0.6667, 0.163], ["Si", 0.8333, 0.0, 0.163], ["Si", 0.6667, 0.1667, 0.163], ["Si", 0.8333, 0.5, 0.163], ["Si", 0.0, 0.8333, 0.163], ["Si", 0.0, 0.3333, 0.163], ["C", 1.0, 0.5, 0.1764], ["C", 0.1667, 0.8333, 0.1764], ["C", 0.0, 0.0, 0.1764], ["C", 0.1667, 0.3333, 0.1764], ["C", 0.3333, 0.6667, 0.1764], ["C", 0.3333, 0.1667, 0.1764], ["C", 0.5, 0.5, 0.1764], ["C", 0.6667, 0.8333, 0.1764], ["C", 0.5, 1.0, 0.1764], ["C", 0.6667, 0.3333, 0.1764], ["C", 0.8333, 0.6667, 0.1764], ["C", 0.8333, 0.1667, 0.1764], ["Si", 1.0, 0.5, 0.2173], ["Si", 0.1667, 0.8333, 0.2173], ["Si", 0.0, 0.0, 0.2173], ["Si", 0.1667, 0.3333, 0.2173], ["Si", 0.3333, 0.6667, 0.2173], ["Si", 0.3333, 0.1667, 0.2173], ["Si", 0.5, 0.5, 0.2173], ["Si", 0.6667, 0.8333, 0.2173], ["Si", 0.5, 1.0, 0.2173], ["Si", 0.6667, 0.3333, 0.2173], ["Si", 0.8333, 0.6667, 0.2173], ["Si", 0.8333, 0.1667, 0.2173], ["C", 0.1667, 0.6667, 0.2309], ["C", 0.3333, 0.0, 0.2309], ["C", 0.1667, 0.1667, 0.2309], ["C", 0.3333, 0.5, 0.2309], ["C", 0.5, 0.8333, 0.2309], ["C", 0.5, 0.3333, 0.2309], ["C", 0.6667, 0.6667, 0.2309], ["C", 0.8333, 0.0, 0.2309], ["C", 0.6667, 0.1667, 0.2309], ["C", 0.8333, 0.5, 0.2309], ["C", 0.0, 0.8333, 0.2309], ["C", 0.0, 0.3333, 0.2309], ["H", 0.1667, 0.6667, 0.254], ["H", 0.3333, 0.0, 0.254], ["H", 0.1667, 0.1667, 0.254], ["H", 0.3333, 0.5, 0.254], ["H", 0.5, 0.8333, 0.254], ["H", 0.5, 0.3333, 0.254], ["H", 0.6667, 0.6667, 0.254], ["H", 0.8333, 0.0, 0.254], ["H", 0.6667, 0.1667, 0.254], ["H", 0.8333, 0.5, 0.254], ["H", 0.0, 0.8333, 0.254], ["H", 0.0, 0.3333, 0.254], ["Ga", 0.8221, 0.079, 0.8252], ["Y", 0.8711, 0.2233, 0.7154], ["N", 0.6674, 0.9326, 0.8465], ["N", 0.5081, 0.5022, 0.6294], ["Ga", 0.1817, 0.0115, 0.9492], ["Y", 0.3854, 0.6428, 0.7614], ["O", 0.1169, 0.9709, 0.8542], ["N", 0.4085, 0.989, 0.7017], ["O", 0.0189, 0.7169, 0.9034], ["Ga", 0.9944, 0.5647, 0.7235], ["N", 0.2531, 0.7034, 0.8568], ["Y", 0.0038, 0.1611, 0.9354], ["O", 0.4841, 0.9916, 0.6287], ["N", 0.8825, 0.4297, 0.7521], ["N", 0.8407, 0.8419, 0.9021], ["Y", 0.987, 0.8887, 0.8166], ["O", 0.2288, 0.7162, 0.6743], ["O", 0.3148, 0.6461, 0.9645], ["Y", 0.8845, 0.3472, 0.6534], ["O", 0.8214, 0.1226, 0.9021], ["Ga", 0.9944, 0.3597, 0.7764], ["O", 0.5697, 0.6657, 0.7903], ["O", 0.1587, 0.0743, 0.9127], ["O", 0.6373, 0.4213, 0.7855], ["O", 0.85, 0.2575, 0.8119], ["N", 0.209, 0.6521, 0.732], ["O", 0.2482, 0.2319, 0.8075], ["O", 0.1664, 0.394, 0.85], ["O", 0.0063, 0.9908, 0.6311], ["Ga", 0.0028, 0.6763, 0.9473], ["O", 0.1816, 0.3427, 0.6275], ["O", 0.5615, 0.5246, 0.8976], ["O", 0.0026, 0.5189, 0.626], ["N", 0.0333, 0.7582, 0.7105], ["Ga", 0.174, 0.2133, 0.8448], ["N", 0.9913, 0.5051, 0.9617], ["N", 0.99, 0.2042, 0.756], ["O", 0.3353, 0.1736, 0.9645], ["O", 0.3313, 0.4207, 0.7456], ["Y", 0.6158, 0.4719, 0.9404], ["O", 0.7139, 0.2975, 0.6916], ["O", 0.3514, 0.3093, 0.8626], ["Ga", 0.4371, 0.4491, 0.7111], ["O", 0.832, 0.1618, 0.6258], ["N", 0.6605, 0.8362, 0.9605], ["Ga", 0.1453, 0.4952, 0.9463], ["O", 0.155, 0.3371, 0.9639], ["Y", 0.6811, 0.1889, 0.9338], ["Y", 0.8164, 0.4502, 0.8154], ["O", 0.6698, 0.8263, 0.6247], ["Y", 0.989, 0.7798, 0.658], ["Ga", 0.1033, 0.6215, 0.8833], ["Ga", 0.2379, 0.8135, 0.7081], ["O", 0.975, 0.1229, 0.8504], ["O", 0.9858, 0.1924, 0.6775], ["Ga", 0.3465, 0.1078, 0.7182], ["O", 0.8409, 0.1718, 0.9637], ["O", 0.7777, 0.7228, 0.8379], ["O", 0.6426, 0.4191, 0.8449], ["O", 0.1717, 0.835, 0.6265], ["Y", 0.4535, 0.9138, 0.8629], ["N", 0.7794, 0.7714, 0.675], ["O", 0.0127, 0.4513, 0.6939], ["Ga", 0.0374, 0.9169, 0.8905], ["Y", 0.7396, 0.652, 0.7692], ["N", 0.1358, 0.4742, 0.9057], ["Y", 0.1966, 0.1994, 0.7622], ["Y", 0.5206, 0.1842, 0.66], ["N", 0.3422, 0.6653, 0.6256], ["N", 0.9966, 0.9932, 0.9628], ["Y", 0.959, 0.3139, 0.8728], ["O", 0.4438, 0.597, 0.8381], ["N", 0.6296, 0.5485, 0.7258], ["Ga", 0.0135, 0.8983, 0.7327], ["Ga", 0.8195, 0.83, 0.9452], ["O", 0.495, 0.1027, 0.8346], ["Y", 0.4729, 0.8286, 0.9401], ["Ga", 0.3516, 0.5182, 0.6432], ["Ga", 0.6274, 0.7573, 0.8277], ["O", 0.6585, 0.3268, 0.9659], ["O", 0.4163, 0.2698, 0.6932], ["Ga", 0.5595, 0.9555, 0.7192], ["O", 0.9302, 0.4996, 0.8598], ["N", 0.3142, 0.4637, 0.6828], ["Ga", 0.2184, 0.5558, 0.6966], ["O", 0.4994, 0.0534, 0.9004], ["O", 0.4742, 0.4942, 0.9664], ["Y", 0.5054, 0.2383, 0.8753], ["O", 0.8298, 0.6619, 0.6253], ["O", 0.5243, 0.7896, 0.8959], ["N", 0.1601, 0.5309, 0.7915], ["N", 0.1749, 0.8394, 0.9608], ["Y", 0.8093, 0.9911, 0.6568], ["O", 0.37, 0.8413, 0.7835], ["O", 0.4259, 0.1765, 0.7541], ["Y", 0.5043, 0.0678, 0.7873], ["Ga", 0.3241, 0.8093, 0.6413], ["Y", 0.7723, 0.5928, 0.8784], ["Ga", 0.7294, 0.9191, 0.8863], ["Y", 0.1899, 0.2145, 0.6646], ["O", 0.6935, 0.3641, 0.9048], ["Ga", 0.6683, 0.6635, 0.6437], ["O", 0.3361, 0.1672, 0.6307], ["O", 0.5222, 0.7612, 0.7219], ["Y", 0.6506, 0.3497, 0.7355], ["Y", 0.3707, 0.5327, 0.8831], ["Y", 0.1422, 0.7277, 0.7751], ["O", 0.1087, 0.9394, 0.7704], ["Ga", 0.6922, 0.7438, 0.7114], ["O", 0.682, 0.3215, 0.628], ["O", 0.9353, 0.6747, 0.7968], ["N", 0.8276, 0.8659, 0.7402], ["O", 0.8394, 0.9605, 0.798], ["Ga", 0.8142, 0.0163, 0.7607], ["N", 0.8248, 0.6634, 0.9602], ["O", 0.1571, 0.0747, 0.715], ["N", 0.6645, 0.0667, 0.7524], ["Ga", 0.2294, 0.5658, 0.8292], ["O", 0.5163, 0.0186, 0.9642], ["O", 0.6999, 0.0282, 0.6909], ["Y", 0.4735, 0.4187, 0.8178]]}, "definitions": "The barrier for holes is the channel's valence edge less the insulator's, and that for electrons is the insulator's conduction edge less the channel's. By our own rule, the glass's valence edge passes over one filled level for every 20 anions, which in oxides usually puts it 0.2 to 0.7 eV under the highest, and with nitrogen can put it further. Its conduction edge passes over up to as many empty levels that are spread over fewer than ten atoms.", "run_times": ["r²SCAN and HSE06 on the channel's crystal (8 atoms): 8 s on 16 vCPUs (Intel Xeon).", "melt, quench and vibrations of the glass with PET-MAD, 6 runs (115 atoms): 844 to 1,939 s each on 4 vCPUs (AMD EPYC, Intel Xeon).", "r²SCAN relaxation of the glass in the DFT code, 6 runs (115 atoms): 233 to 443 s each on 16 vCPUs (Intel Xeon).", "levels of the glass in the DFT code, once with HSE06 and twice with dielectric-dependent PBE0, 6 runs (115 atoms): 599 to 1,135 s each on 16 vCPUs (Intel Xeon).", "melt and quench of the insulator on the channel with PET-MAD, 10 runs (289 atoms): 1,073 to 1,561 s each on 16 vCPUs (AMD EPYC).", "r²SCAN relaxation of the stack in the DFT code, 10 runs (385 atoms): 336 to 670 s each on 16 vCPUs (Intel Xeon)."]}